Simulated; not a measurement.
{"series": "RhO(EtCp)* → RhO* + (EtCp)* (EtCp is ethylcyclopentadienyl, C7H9), on the clean faces of conductors", "what_changes": "the face", "about": "These values are gathered from the members' own records, and the series may have further members that aren't given here. A pair of members is compared in the methods that have both. The methods disagree on it if two put it in opposite orders, each by more than any stated margin, and it's otherwise too close to tell if one is within that margin. Signs are counted likewise. A percentage is null where the mean size is within the margin. Agreement between methods doesn't show that they're right.", "quantities": [{"quantity": "the reaction's energy, in eV", "methods_and_checks": ["Plane-wave PAW DFT. rev-vdW-DF2 made the structures and vibrations, from starts that learned potentials proposed, and r²SCAN+rVV10, optB88-vdW and RPBE are single points on those structures. optB88-vdW is close kin to rev-vdW-DF2, so their agreement shows little, and RPBE has no dispersion, so it binds large fragments too weakly. A star marks what is adsorbed. Each fragment is alone in its cell on a clean face, where a film that grows is crowded and rough. Energies are electronic, with no zero-point energy unless they say so. Against 9 binding energies of H, O and small molecules on Ru, Rh and Ir, derived from measurements, the mean absolute error was 0.33 eV (29% of the mean size) in rev-vdW-DF2, 0.49 (43%) in r²SCAN+rVV10, 0.33 (29%) in optB88-vdW and 0.29 (25%) in RPBE. In rev-vdW-DF2, all of them were too strong. RPBE's error is mostly that of NH₃ and two alkanes, which it binds too weakly or not at all. In rev-vdW-DF2, 7 differences between them of over 0.2 eV (0.61 on average) were 25% off, and 100% had the right sign. So rev-vdW-DF2 missed our pass mark (0.2 eV and 25%, with differences under 50% off and 85% right in sign). Trends between faces are barely tested. No measured case had a halogen, a precursor or a large ligand, or was on Mo or a compound. In all 26 whole reactions that were checked against tabulated enthalpies (of metal halides, carbonyls and RuO₄), all four methods put the way from the gaseous precursor to the film too far uphill, by a mean 1.6 to 1.9 eV a molecule (47% to 57% of the mean size). Their spread doesn't show this error, and how it's shared among the steps is unknown."], "members": [{"member": "Rh(100)", "note": "RhO(EtCp)* is 0.13 eV higher in rev-vdW-DF2 in the lowest pose found with no bond past the usual limit.", "rev-vdW-DF2": -0.25, "r²SCAN+rVV10": -0.31, "optB88-vdW": -0.27, "RPBE": -0.39}, {"member": "Rh(111)", "rev-vdW-DF2": 0.19, "r²SCAN+rVV10": 0.11, "optB88-vdW": 0.28, "RPBE": 0.83}, {"member": "Rh(211)", "note": "RhO(EtCp)* is 0.43 eV higher in rev-vdW-DF2 in the lowest pose found with no bond past the usual limit.", "rev-vdW-DF2": -0.06, "r²SCAN+rVV10": -0.04, "optB88-vdW": -0.08, "RPBE": -0.16}], "agreement": {"margin": 0.05, "all methods but RPBE": {"on_each_member's_sign": {"agree": 2, "disagree": 0, "too_close_to_tell": 1}, "on_each_pair's_order": {"agree": 3, "disagree": 0}}, "all methods": {"on_each_member's_sign": {"agree": 2, "disagree": 0, "too_close_to_tell": 1}, "on_each_pair's_order": {"agree": 3, "disagree": 0}}, "r²SCAN+rVV10 against rev-vdW-DF2": {"on_each_member's_sign": {"agree": 2, "disagree": 0, "too_close_to_tell": 1}, "on_each_pair's_order": {"agree": 3, "disagree": 0}, "mean_difference": -0.04, "mean_absolute_difference_as_percent_of_the_mean_size": 32.0, "mean_absolute_difference_in_changes_between_members_as_percent_of_their_mean_size": 22.7}, "optB88-vdW against rev-vdW-DF2": {"on_each_member's_sign": {"agree": 3, "disagree": 0}, "on_each_pair's_order": {"agree": 3, "disagree": 0}, "mean_difference": 0.0167, "mean_absolute_difference_as_percent_of_the_mean_size": 26.0, "mean_absolute_difference_in_changes_between_members_as_percent_of_their_mean_size": 25.0}, "RPBE against rev-vdW-DF2": {"on_each_member's_sign": {"agree": 3, "disagree": 0}, "on_each_pair's_order": {"agree": 3, "disagree": 0}, "mean_difference": 0.133, "mean_absolute_difference_as_percent_of_the_mean_size": 176.0, "mean_absolute_difference_in_changes_between_members_as_percent_of_their_mean_size": 177.3}}}, {"quantity": "the barrier, as the rise from the reactants to the highest of them, the top and the products, in eV", "methods_and_checks": ["Plane-wave PAW DFT. rev-vdW-DF2 made the structures and vibrations, from starts that learned potentials proposed, and r²SCAN+rVV10, optB88-vdW and RPBE are single points on those structures. optB88-vdW is close kin to rev-vdW-DF2, so their agreement shows little, and RPBE has no dispersion, so it binds large fragments too weakly. A star marks what is adsorbed. Each fragment is alone in its cell on a clean face, where a film that grows is crowded and rough. Energies are electronic, with no zero-point energy unless they say so. Against 15 barriers of small molecules on Ru, Rh, Ir and NiAl, derived from measurements (three are those of functionals that match molecular beams, one of them RPBE), the mean absolute error was 0.41 eV (46% of the mean size) in rev-vdW-DF2, 0.50 (55%) in r²SCAN+rVV10, 0.35 (39%) in optB88-vdW and 0.16 (18%) in RPBE. On average rev-vdW-DF2 put the 7 from the gas 0.56 eV (77%) too low, the 5 splittings on the surface 0.29 eV (31%) too low and the 3 recombinations 0.28 eV (22%) too high. In rev-vdW-DF2, 29 differences between them of over 0.2 eV (0.87 on average) were 58% off, and 86% had the right sign. So rev-vdW-DF2 missed our pass mark (0.2 eV and 25%, with differences under 50% off and 85% right in sign). RPBE met it. Trends between faces are barely tested. No measured case had a halogen, a precursor or a large ligand, or was on Mo or a silicide. In all 26 whole reactions that were checked against tabulated enthalpies (of metal halides, carbonyls and RuO₄), all four methods put the way from the gaseous precursor to the film too far uphill, by a mean 1.6 to 1.9 eV a molecule (47% to 57% of the mean size). Their spread doesn't show this error, and how it's shared among the steps is unknown."], "members": [{"member": "Rh(100)", "note": "The Rh–C distance is already 2.79 Å in the minimum before this saddle, as such a bond is stretched in the reactant too. Further bonds part past its top. RhO(EtCp)* is 0.13 eV higher in rev-vdW-DF2 in the lowest pose found with no bond past the usual limit.", "rev-vdW-DF2": 0.57, "r²SCAN+rVV10": 0.51, "optB88-vdW": 0.5, "RPBE": 0.57}, {"member": "Rh(111)", "rev-vdW-DF2": 0.85, "r²SCAN+rVV10": 0.78, "optB88-vdW": 0.94, "RPBE": 1.63}, {"member": "Rh(211)", "note": "The Rh–C distance is already 2.67 Å in the minimum before this saddle, as such a bond is stretched in the reactant too. RhO(EtCp)* is 0.43 eV higher in rev-vdW-DF2 in the lowest pose found with no bond past the usual limit.", "rev-vdW-DF2": 0.37, "r²SCAN+rVV10": 0.41, "optB88-vdW": 0.32, "RPBE": 0.33}], "agreement": {"margin": 0.05, "all methods but RPBE": {"on_each_member's_sign": {"agree": 3, "disagree": 0}, "on_each_pair's_order": {"agree": 3, "disagree": 0}}, "all methods": {"on_each_member's_sign": {"agree": 3, "disagree": 0}, "on_each_pair's_order": {"agree": 3, "disagree": 0}}, "r²SCAN+rVV10 against rev-vdW-DF2": {"on_each_member's_sign": {"agree": 3, "disagree": 0}, "on_each_pair's_order": {"agree": 3, "disagree": 0}, "mean_difference": -0.03, "mean_absolute_difference_as_percent_of_the_mean_size": 9.5, "mean_absolute_difference_in_changes_between_members_as_percent_of_their_mean_size": 22.9}, "optB88-vdW against rev-vdW-DF2": {"on_each_member's_sign": {"agree": 3, "disagree": 0}, "on_each_pair's_order": {"agree": 3, "disagree": 0}, "mean_difference": -0.01, "mean_absolute_difference_as_percent_of_the_mean_size": 11.7, "mean_absolute_difference_in_changes_between_members_as_percent_of_their_mean_size": 33.3}, "RPBE against rev-vdW-DF2": {"on_each_member's_sign": {"agree": 3, "disagree": 0}, "on_each_pair's_order": {"agree": 3, "disagree": 0}, "mean_difference": 0.247, "mean_absolute_difference_as_percent_of_the_mean_size": 45.8, "mean_absolute_difference_in_changes_between_members_as_percent_of_their_mean_size": 170.8}}}]}